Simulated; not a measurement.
{"formula": "YMgAl", "space_group": "P-62m", "property": "phonon spectrum", "method": {"name": "harmonic phonons by finite displacements in r²SCAN", "program": "The DFT code for the forces and phonopy 4.13 for the interpolation, with our own scripts for the force constants and sums", "known_error": "In our tests on crystals that r²SCAN makes metals without moments, the entropy at 298 K was typically 2% from the measured one and at worst 13% too low (13 crystals), the highest optical frequency at Γ, without any longitudinal shift, typically 4% and at worst 14% (14), and the zone's boundary wasn't tested."}, "notes": ["The force constants are from frozen waves at 6 distinct wavevectors, on a superlattice that is at least 14 Å across.", "The electrons are smeared by 0.15 eV, which weakens any anomaly that comes from the Fermi surface.", "The sums over the modes are given whether or not the crystal survives to each temperature, and leave out anharmonicity, thermal expansion and the electrons' part.", "The k-points can move a metal's low modes far: in our tests a denser mesh raised one by half in one metal, and made a large imaginary one real in another.", "An instability that the Fermi surface causes between the calculated wavevectors could be missed, as could a weak one to a uniform strain.", "The Debye temperature is that of a Debye spectrum with the same mean frequency, and can lie far from the usual one, which rests on the sound waves.", "The dispersion's lines are in the reciprocal axes of the conventional cell, and run from Γ up to the wave that doubles the primitive cell. A point with * is interpolated, which is least sure for the lowest branches, and can make a real mode imaginary."], "caution": "The crystal's structure or ground state is in some doubt; see the notes after the results.", "structure": {"cell": {"a": 7.361, "c": 4.551}, "sites": [["Y", "3f", 0.4332, 0, 0], ["Mg", "3g", 0.7591, 0, 0.5], ["Al", "1a", 0, 0, 0], ["Al", "2d", "1/3", "2/3", 0.5]], "relaxed_in": "r²SCAN", "starting_structure": "a calculated one from the Materials Project"}, "values": {"has_imaginary_modes": false, "highest_frequency_cm-1": 330, "optical_frequencies_at_gamma_cm-1": [104, 126, 126, 128, 128, 142, 163, 169, 169, 192, 192, 192, 215, 215, 225, 225, 225, 236, 276, 276, 292, 292, 293, 307], "frequencies_at_zone_boundary_cm-1": {"L": [63, 90, 109, 114, 115, 115, 121, 121, 122, 148, 165, 173, 176, 177, 203, 230, 236, 239, 247, 248, 258, 261, 267, 268, 277, 286, 330], "M": [65, 86, 93, 103, 111, 112, 119, 130, 143, 152, 152, 167, 176, 188, 205, 216, 217, 231, 232, 234, 250, 253, 273, 282, 292, 306, 314], "A": [110, 110, 111, 111, 115, 122, 125, 125, 140, 156, 156, 161, 161, 191, 201, 201, 223, 230, 249, 256, 259, 259, 270, 270, 286, 286, 325]}, "dispersion_cm-1": {"(ζ, 0, 0)": {"ζ = 0": [0, 0, 0, 104, 126, 126, 128, 128, 142, 163, 169, 169, 191, 191, 192, 215, 215, 225, 225, 225, 236, 276, 276, 292, 292, 293, 307], "ζ = 1/4*": [43, 55, 69, 97, 120, 122, 127, 129, 143, 158, 159, 169, 174, 189, 209, 215, 216, 228, 230, 234, 236, 262, 275, 288, 291, 306, 306], "ζ = 1/2": [65, 86, 93, 103, 111, 112, 119, 130, 143, 152, 152, 167, 176, 188, 205, 216, 217, 231, 232, 234, 250, 253, 273, 282, 292, 306, 314]}, "(ζ, ζ, 0)": {"ζ = 0": [0, 0, 0, 104, 126, 126, 128, 128, 142, 163, 169, 169, 191, 191, 192, 215, 215, 225, 225, 225, 236, 276, 276, 292, 292, 293, 307], "ζ = 1/3*": [79, 79, 91, 103, 103, 123, 124, 135, 135, 152, 156, 163, 163, 204, 204, 216, 216, 224, 232, 232, 252, 252, 275, 287, 287, 306, 315], "ζ = 1/2": [65, 86, 93, 103, 111, 112, 119, 130, 143, 152, 152, 167, 176, 188, 205, 216, 217, 231, 232, 234, 250, 253, 273, 282, 292, 306, 314]}, "(0, 0, ζ)": {"ζ = 0": [0, 0, 0, 104, 126, 126, 128, 128, 142, 163, 169, 169, 191, 191, 192, 215, 215, 225, 225, 225, 236, 276, 276, 292, 292, 293, 307], "ζ = 1/4": [76, 76, 93, 114, 122, 122, 126, 126, 132, 158, 158, 179, 179, 183, 191, 206, 206, 240, 247, 247, 252, 269, 274, 274, 289, 289, 318], "ζ = 1/2": [110, 110, 111, 111, 115, 122, 125, 125, 140, 156, 156, 161, 161, 191, 201, 201, 223, 230, 249, 256, 259, 259, 270, 270, 286, 286, 325]}}, "density_of_states": {"bin_width_cm-1": 20, "percent_of_modes": [0, 0, 1, 4, 5, 11, 11, 5, 11, 5, 6, 9, 12, 7, 8, 2, 2]}, "mean_frequency_cm-1": 190, "mean_frequency_by_element_cm-1": {"Y": 121, "Mg": 220, "Al": 229}, "debye_temperature_of_the_mean_frequency_K": 365, "widest_gap_cm-1": 0, "zero_point_energy_meV_per_atom": 35.4, "vibrational_free_energy_meV_per_atom": {"50 K": 35, "100 K": 32, "200 K": 16, "298 K": -10, "600 K": -133, "1000 K": -356}, "vibrational_entropy_J_per_K_mol_atoms": {"50 K": 2.2, "100 K": 8.8, "200 K": 21.3, "298 K": 30.2, "600 K": 46.9, "1000 K": 59.5}, "isochoric_heat_capacity_J_per_K_mol_atoms": {"50 K": 5.4, "100 K": 14.1, "200 K": 21.1, "298 K": 23.1, "600 K": 24.5, "1000 K": 24.8}, "isochoric_specific_heat_at_298_K_J_per_g_K": 0.494, "mean_on_site_force_constant_N_per_m": {"Y": 84, "Mg": 74, "Al": 89}, "rms_displacement_along_one_axis_at_298_K_Å": {"Y": 0.088, "Mg": 0.097, "Al": 0.092}, "rms_displacement_along_one_axis_at_0_K_Å": {"Y": 0.042, "Mg": 0.059, "Al": 0.055}, "rms_displacement_by_axis_at_298_K_Å": {"Y": {"c": 0.084, "perpendicular to c": 0.09}, "Mg": {"c": 0.101, "perpendicular to c": 0.095}, "Al": {"c": 0.084, "perpendicular to c": 0.095}}}, "ground_state": {"method": "r²SCAN", "program": "dft", "energy_above_hull_meV_per_atom": 0, "magnetic_order": "none"}, "notes_on_the_results": {"notes": ["The zone's boundary is listed only where a wave doubles the cell. The softest mode there has 70% of its kinetic energy on Y, 19% on Al and 11% on Mg, and moves the atoms mostly perpendicular to c. Al moves furthest.", "The spectrum has no gap wider than 6 cm⁻¹.", "The remaining notes are on the crystal's structure and ground state.", "Learned potentials relaxed some other structures of this formula and put them higher, and DFT didn't calculate them, so one may still be lower."]}, "run_times": {"this_property": ["r²SCAN single point (9 atoms, 576 k-points): 36 s on 4 vCPUs (AMD EPYC).", "r²SCAN single point, 39 runs: from 24 s (9 atoms, 576 k-points) to 2.3 min (36 atoms, 144 k-points) on 16 vCPUs (AMD EPYC), summing to 41 min.", "phonopy, phonon spectrum and thermal properties from given force constants (9 atoms): 2 s on 4 vCPUs (AMD EPYC).", "phonopy, phonon density of states from given force constants (9 atoms): 2 s on 4 vCPUs (AMD EPYC).", "phonopy, phonon dispersion from given force constants (9 atoms): 1 s on 4 vCPUs (AMD EPYC).", "Together these used 11 vCPU-hours."]}}